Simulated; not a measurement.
{"formula": "Ca2BiCrO6", "space_group": "Cmc2_1", "property": "spontaneous polarisation and its reversal", "method": {"name": "r²SCAN+U (U = 1 eV on Cr), with a search for a non-polar structure from which the Berry phase could be followed, at 0 K", "program": "The DFT code, with our own scripts for that search", "known_error": "The error of these figures isn't known, since our tests against measurement counted no such run."}, "notes": ["The values leave out spin–orbit coupling.", "The remaining notes are on the crystal's structure and ground state.", "r²SCAN+U can choose the wrong magnetic order, or give one to a crystal that really has none."], "caution": "Some of these results are doubtful; see the notes after them.", "values": {"spontaneous_polarisation_μC_per_cm2": null, "switching_barrier_upper_bound_meV_per_atom": null, "polar_well_depth_upper_bound_meV_per_atom": null, "ideal_switching_field_upper_bound_MV_per_cm": null}, "structure": {"cell": {"a": 8.881, "b": 11.819, "c": 5.537}, "sites": [["Ca", "8b", 0.1955, 0.105, 0], ["Bi", "4a", 0, 0.4088, 0.0163], ["Cr", "4a", 0, 0.1851, 0.4521], ["O", "4a", 0, 0.0508, 0.3339], ["O", "4a", 0, 0.1827, 0.758], ["O", "8b", 0.1519, 0.4951, 0.7538], ["O", "8b", 0.1526, 0.2484, 0.3246]], "relaxed_in": "r²SCAN+U (U = 1 eV on Cr)", "starting_structure": "a calculated one from the Open Quantum Materials Database"}, "ground_state": {"method": "r²SCAN+U", "program": "dft", "energy_above_hull_meV_per_atom": 0, "magnetic_order": "ferromagnetic", "kind_of_order_is_decided_in_this_method": false}, "notes_on_the_results": {"notes": ["No polarisation or barrier is given. The reference is a non-polar structure halfway to the reversed crystal, but it came out with no gap, or one under 0.15 eV, which in a magnet may be a failing of the calculation. Each atom is taken straight to a nearby place of its kind in the reversed copy, so routes on which a group turns far, and most on which layers slide, aren't tried.", "Relaxed with its symmetry held, the reference has space group P-1, and came out 282 meV per atom above the crystal.", "With its own axes and origin, it has a = 5.479 Å, b = 6.284 Å, c = 8.628 Å, alpha = 106.93°, beta = 93.25° and gamma = 98.67°, with Ca at 2i (0.2481, 0.2264, 0.8759), Ca at 2i (0.254, 0.5439, 0.2834), Bi at 2i (0.2671, 0.1323, 0.4476), Cr at 2i (0.2322, 0.7653, 0.9189), O at 1a (0, 0, 0), O at 1c (0, 0.5, 0), O at 1d (0.5, 0, 0), O at 1h (0.5, 0.5, 0.5), O at 2i (0.0047, 0.8095, 0.3699), O at 2i (0.1148, 0.7249, 0.7319), O at 2i (0.4508, 0.5856, 0.888) and O at 2i (0.4832, 0.1199, 0.6567).", "Another reference, in space group Cmcm, lies 318 meV per atom above the crystal. It gives no polarisation, since it came out with no gap, or one under 0.15 eV, which in a magnet may be a failing of the calculation.", "Another reference, in space group P2_1/m, lies 395 meV per atom above the crystal. It gives no polarisation, since it came out with no gap, or one under 0.15 eV, which in a magnet may be a failing of the calculation.", "The calculations for the lowest reference didn't settle, so no depth is given for the polar well.", "With a U this crystal's electrons have several states, which weren't searched again in the reference. That could therefore lie lower, so its energy, the well's depth and the field aren't given as values. Where a reference slides back into the crystal, it is relaxed again from a symmetric filling of the orbitals, which can leave it tens of meV per atom too high.", "The remaining notes are on the crystal's structure and ground state.", "The magnetic order is undecided, since the lowest states are too close to rank with confidence.", "The gap depends on the order: in r²SCAN+U and on the same k-points, another state, with opposed spins and no net moment, has a gap that is 0.06 eV wider.", "In our tests on oxides of tetravalent or pentavalent Cr, so narrow a gap in r²SCAN with a U was typically a quarter of HSE06's. So it may be several times too narrow, though the only one that we could set against measurement was too wide."]}, "run_times": {"this_property": ["r²SCAN+U relaxation, 8 runs (20 atoms, spin-polarised): from 20 s (72 k-points, 2 steps) to 2.5 min (72 k-points, 24 steps) on 16 vCPUs (AMD EPYC), summing to 10 min.", "r²SCAN+U single point, 4 runs (20 atoms, spin-polarised): from 21 s (144 k-points) to 2.7 min (350 k-points) on 16 vCPUs (AMD EPYC), summing to 4.3 min.", "r²SCAN+U single point with band energies, 6 runs (20 atoms, spin-polarised): from 31 s (144 k-points, bands at 28 k-points) to 1.8 min (288 k-points, bands at 153 k-points) on 16 vCPUs (AMD EPYC), summing to 6.9 min.", "Together these used 5.7 vCPU-hours."]}}